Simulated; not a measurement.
{"formula": "Rb2Hg2SnI4", "space_group": "I4/mmm", "property": "electric field gradients and quadrupole couplings", "method": {"name": "r²SCAN+rVV10", "program": "dft", "known_error": "These runs use's own PAW data, which differ from the ground state's."}, "notes": ["The gradients are for atoms at rest. Vzz is the tensor's principal value of largest size. A coupling is the size of eQVzz/h, for the isotope's tabulated quadrupole moment Q (Stone, IAEA, INDC(NDS)-0833, 2021).", "Spin–orbit coupling is left out, which can move the gradients at and beside Hg, Sn and I. In our tests it moved some heavy elements' by next to nothing, and Bi's in Bi₂Se₃ by over half.", "We haven't compared a gradient at Hg with measurement, so the known error doesn't cover it."], "caution": "Some of these results are doubtful; see the notes after them.", "values": {"sites": {"Rb": {"Vzz_1e21_V_per_m2": 1.25, "asymmetry": 0.0, "isotope": "87Rb", "quadrupole_coupling_size_MHz": 4.04, "highest_NQR_line_MHz": 2.02}, "Hg": {"Vzz_1e21_V_per_m2": -16.7, "asymmetry": 0.0, "Vzz_axis": "along c (along its bonds to Hg and Sn)", "isotope": "201Hg", "quadrupole_coupling_size_MHz": 156, "highest_NQR_line_MHz": 78.2}, "Sn": {"Vzz_1e21_V_per_m2": -13.5, "asymmetry": 0.0}, "I": {"Vzz_1e21_V_per_m2": 22.4, "asymmetry": 0.23, "isotope": "127I", "quadrupole_coupling_size_MHz": 373, "highest_NQR_line_MHz": 111}}}, "structure": {"cell": {"a": 8.913, "c": 8.788}, "sites": [["Rb", "4d", 0, 0.5, 0.25], ["Hg", "4e", 0, 0, 0.3319], ["Sn", "2a", 0, 0, 0], ["I", "8h", 0.2461, 0.2461, 0]], "relaxed_in": "r²SCAN+rVV10", "starting_structure": "a calculated one from the Alexandria database"}, "ground_state": {"method": "r²SCAN+rVV10", "program": "dft", "energy_above_hull_meV_per_atom": 40, "magnetic_order": "none"}, "notes_on_the_results": {"notes": ["At Rb, Sn and I, a coarser mesh of k-points may change the gradient by up to a quarter, or by 0.04 × 10²¹ V/m² where it is small.", "The remaining notes are on the crystal's structure and ground state.", "The ground state's bands, in r²SCAN+rVV10, touch or overlap only slightly, and that functional can close a real gap."]}, "run_times": {"this_property": ["r²SCAN+rVV10 single point with electric field gradients (9 atoms, 1,215 k-points): 2.2 min on 4 vCPUs (Intel Xeon).", "r²SCAN+rVV10 single point with electric field gradients on a coarser k-mesh as a check (9 atoms, 500 k-points): 57 s on 4 vCPUs (Intel Xeon).", "Together these used 13 vCPU-minutes."]}}